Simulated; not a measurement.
{"title": "Cl* + H* → HCl(g), at neighbouring atoms of two dimers in one row (Si–Cl and Si–H) on otherwise H-covered Si₀.₅Ge₀.₅(001)-2×1", "sort": "recombinative desorption", "process": "epitaxy on Si₀.₅Ge₀.₅ from the vapour, or its doping, pretreatment or contamination", "equation": "Cl* + H* → HCl(g)", "surface": "H-covered Si₀.₅Ge₀.₅(001)-2×1: rows of dimers, eight to a cell. Each dangling bond bears H, except at the reacting site. The site is neighbouring atoms of two dimers in one row (Si and Si), of which the first bears Cl and the second H. In the equation, * marks a group on the surface.", "series": [{"series": "recombinative desorption, as the crystal changes (reaction: Cl* + H* → HCl(g); face: (001)-2×1; cover of the other sites: H; site: neighbouring atoms of two dimers in one row)", "what_changes": "the crystal", "here": "Si₀.₅Ge₀.₅, at neighbouring atoms of two dimers in one row (Si–Cl and Si–H)"}, {"series": "recombinative desorption, as the strain changes (reaction: Cl* + H* → HCl(g); crystal: Si₀.₅Ge₀.₅; face: (001)-2×1; cover of the other sites: H; at neighbouring atoms of two dimers in one row (Si–Cl and Si–H))", "what_changes": "the strain", "here": "none"}, {"series": "recombinative desorption, as the reaction changes (crystal: Si₀.₅Ge₀.₅; face: (001)-2×1; cover of the other sites: H; site: neighbouring atoms of two dimers in one row)", "what_changes": "the reaction", "here": "Cl* + H* → HCl(g), at neighbouring atoms of two dimers in one row (Si–Cl and Si–H)"}, {"series": "recombinative desorption, as the site changes (reaction: Cl* + H* → HCl(g); crystal: Si₀.₅Ge₀.₅; face: (001)-2×1; cover of the other sites: H)", "what_changes": "the site", "here": "at neighbouring atoms of two dimers in one row (Si–Cl and Si–H)"}, {"series": "recombinative desorption, as the cover of the other sites changes (reaction: Cl* + H* → HCl(g); crystal: Si₀.₅Ge₀.₅; face: (001)-2×1; at neighbouring atoms of two dimers in one row (Si–Cl and Si–H))", "what_changes": "the cover of the other sites", "here": "H"}], "method": {"slab": "The slab has 7 atomic layers, and was built at the weighted mean of the r²SCAN+rVV10 lattice constants of Si and Ge. Its atoms are in one fixed random arrangement, apart from the site's, and other arrangements would give other values. Its lowest two layers are held, as is the underside's ending of H. The top's reconstruction and cover were chosen, and weren't tested against others. For this record DFT relaxed all but the 64 held atoms of the slab's 160 (Ge₅₆Si₅₆H₄₇Cl), in a periodic cell of 15.69 by 15.69 Å at 90° (2.46 nm²) that is 25 Å high.", "dft": "Plane-wave PAW DFT in our DFT code, with a cutoff of 510 eV (around which the plane waves fade out), the single k-point (0.25, 0.25), Gaussian smearing of 0.02 eV and a dipole correction. Each gas is one molecule in a box, at the same cutoff. Structures were converged on r²SCAN+rVV10's own forces, to 0.03 eV/Å unless a doubt says otherwise, by our optimiser, in which a learned potential only chooses the next point. Each energy is then a single point with a search for lower electronic states, magnetic ones included. The values in HSE06-D3(BJ), rev-vdW-DF2 and RPBE are such single points on r²SCAN+rVV10's structures, and not those methods' own minima or saddles. RPBE has no dispersion term, so can put a state that dispersion binds, as it does a large adsorbed molecule, far too high.", "search": "Paths were searched with the potential PET-MAD (PET-MAD-S 1.6, learned from r²SCAN without spin), with D3(BJ) added. From 1 choice of reacting atoms it relaxed 95 poses with the bonds half made, tried to climb from 1 of them to saddles, and drove the bonds from 10 other starts, and found 5 paths, repeats included. One of the lowest paths was then tried in DFT. Each saddle has a negative curvature in DFT, and was followed down on both sides. A lower path, or another reaction altogether, may exist.", "zero_point_terms": "They are harmonic, from the vibrations of 11 atoms at and around the reacting bonds, with all the others held. Each is for r²SCAN+rVV10's own states, and needn't suit a method whose value is between others."}, "known_errors": ["This sort of step missed our check against measurements. Against 6 measured barriers to the desorption of H₂ from Si, Ge and diamond, and of HCl and HBr from Ge, with zero-point terms added and the lowest of our mechanisms for each, r²SCAN+rVV10 was off by 0.33 eV on average (15% of their mean size), and too high in 4. On the same structures the error was 0.34 eV (15%) in HSE06-D3(BJ), 0.43 eV (19%) in rev-vdW-DF2, 0.49 eV (21%) in RPBE. Of 8 differences over 0.3 eV between those cases, r²SCAN+rVV10 had the right sign in 8, and was off by 0.63 eV (39%) on average. Most of the references rest on desorption peaks with an assumed prefactor, and are uncertain by about 15%. The largest misses, on diamond, are each for one mechanism. ", "In 94 random steps of this kind, a second search with two to four times the tries found a path more than 0.1 eV lower, or one with no barrier, in 6, where barriers averaged 1.0 eV. Six slower ones hadn't ended, and neither search can find a mechanism that wasn't among its routes.", "On our structures, mostly of non-metals, VASP's single points repeated 133 of r²SCAN+rVV10's barriers to 0.008 eV on average (1% of their mean size), and 159 reaction energies to 0.012 eV (1%). A finer k-mesh moved such values by under 0.01 eV on average (under 1%), and by 0.17 eV at most.", "Energies are electronic ones, extrapolated to no smearing, with no zero-point, thermal or entropy terms and no spin–orbit coupling. They hold for this slab and coverage, and the slab's size wasn't varied for this case."], "reacting_bonds": {"site_and_mechanism": "the two groups join and leave", "bonds_to_form": ["Cl160–H159"], "bonds_to_break": ["Si15–H159"], "bonds_free_to_break_or_stay": ["Si11–Cl160"]}, "outcome": "One saddle was found on the path. The path's largest rise is from the surface before the step to the products apart.", "values": [{"quantity": "barrier", "definition": "The energy of the saddle less that of the surface before the step.", "eV": {"r²SCAN+rVV10": 3.02, "HSE06-D3(BJ)": 2.99, "rev-vdW-DF2": 2.74, "RPBE": 2.78}, "agreement": "The slab's 3 methods with dispersion span 0.28 eV, or 9% of r²SCAN+rVV10's value.", "zero_point_term_to_add_eV": {"r²SCAN+rVV10": -0.08}}, {"quantity": "reverse barrier", "definition": "The energy of the saddle less that of the path's end.", "eV": {"r²SCAN+rVV10": 0.09, "HSE06-D3(BJ)": 0.1, "rev-vdW-DF2": -0.09, "RPBE": -0.04}, "agreement": "The slab's 3 methods with dispersion disagree on the sign, and span 0.19 eV. RPBE, without dispersion, has the opposite sign to r²SCAN+rVV10.", "zero_point_term_to_add_eV": {"r²SCAN+rVV10": -0.02}}, {"quantity": "largest rise", "definition": "Each method's own largest rise from one state to a later one, between the reactants and the products, among the states that it calculated. In r²SCAN+rVV10 it's from the surface before the step to the products apart.", "eV": {"r²SCAN+rVV10": 3.19, "HSE06-D3(BJ)": 3.19, "rev-vdW-DF2": 3.12, "RPBE": 2.81}, "agreement": "The slab's 3 methods with dispersion span 0.07 eV, or 2% of r²SCAN+rVV10's value.", "zero_point_term_to_add_eV": {"r²SCAN+rVV10": -0.08}}, {"quantity": "reaction energy", "definition": "The energy of the products apart less that of the surface before the step. It's negative where the step releases energy. The surface after is the lowest of 3 relaxed forms.", "eV": {"r²SCAN+rVV10": 3.19, "HSE06-D3(BJ)": 3.19, "rev-vdW-DF2": 3.12, "RPBE": 2.78}, "agreement": "The slab's 3 methods with dispersion agree on the sign, and span 0.07 eV, or 2% of r²SCAN+rVV10's value. RPBE, without dispersion, has the same sign as r²SCAN+rVV10.", "zero_point_term_to_add_eV": {"r²SCAN+rVV10": -0.08}}, {"quantity": "reaction energy before anything leaves", "definition": "The energy of the path's end less that of the surface before the step.", "eV": {"r²SCAN+rVV10": 2.94, "HSE06-D3(BJ)": 2.88, "rev-vdW-DF2": 2.84, "RPBE": 2.81}, "agreement": "The slab's 3 methods with dispersion agree on the sign, and span 0.10 eV, or 3% of r²SCAN+rVV10's value. RPBE, without dispersion, has the same sign as r²SCAN+rVV10.", "zero_point_term_to_add_eV": {"r²SCAN+rVV10": -0.06}}, {"quantity": "desorption energy of what leaves", "definition": "The energy of the products apart less that of the path's end. It includes the surface's relaxation afterwards, and no barrier to it was searched for.", "eV": {"r²SCAN+rVV10": 0.26, "HSE06-D3(BJ)": 0.31, "rev-vdW-DF2": 0.28, "RPBE": -0.03}, "agreement": "The slab's 3 methods with dispersion agree on the sign, and span 0.05 eV, or 19% of r²SCAN+rVV10's value.", "zero_point_term_to_add_eV": {"r²SCAN+rVV10": -0.02}}], "rate_constants": {"about": "log₁₀ of rates in s⁻¹ over one saddle at one site, by harmonic transition-state theory. Each takes its method's energies, and r²SCAN+rVV10's quantum vibrations of the atoms that the zero-point terms cover, with those under 50 cm⁻¹ raised to that. The spread is that of the methods with dispersion. It isn't the whole error, since tunnelling, other paths, anharmonic motion and the other atoms' entropy are left out. None is given where a barrier is too low for the theory, or from a molecule that the method binds by under 3kT. They haven't been checked against measurements, and aren't rates of growth or etching.", "tables": [{"of": "From the surface before the step over the saddle. The products lie above this saddle, so the whole step can be far slower.", "rates": [{"celsius": 400, "log10_per_second": {"r²SCAN+rVV10": -8.3, "HSE06-D3(BJ)": -8.0, "rev-vdW-DF2": -6.2, "RPBE": -6.4}, "spread_in_decades": 2.1}, {"celsius": 600, "log10_per_second": {"r²SCAN+rVV10": -3.1, "HSE06-D3(BJ)": -2.9, "rev-vdW-DF2": -1.5, "RPBE": -1.7}, "spread_in_decades": 1.6}, {"celsius": 800, "log10_per_second": {"r²SCAN+rVV10": 0.1, "HSE06-D3(BJ)": 0.3, "rev-vdW-DF2": 1.4, "RPBE": 1.3}, "spread_in_decades": 1.3}, {"celsius": 1000, "log10_per_second": {"r²SCAN+rVV10": 2.3, "HSE06-D3(BJ)": 2.5, "rev-vdW-DF2": 3.4, "RPBE": 3.3}, "spread_in_decades": 1.1}]}, {"of": "Backwards from the path's end over the saddle. The molecule can desorb instead, so this doesn't rank gases by how readily they react.", "rates": [{"celsius": 400, "log10_per_second": {"r²SCAN+rVV10": 12.0, "HSE06-D3(BJ)": 11.8, "rev-vdW-DF2": null, "RPBE": null}}, {"celsius": 600, "log10_per_second": {"r²SCAN+rVV10": 12.1, "HSE06-D3(BJ)": 12.0, "rev-vdW-DF2": null, "RPBE": null}}, {"celsius": 800, "log10_per_second": {"r²SCAN+rVV10": null, "HSE06-D3(BJ)": 12.1, "rev-vdW-DF2": null, "RPBE": null}}]}]}, "states": {"about": "All of these are r²SCAN+rVV10's, unless a key names another method. An atom's number is its place in the cell, and a bonded neighbour is any atom within about 1.3 times the sum of the covalent radii, which at a saddle can be a mere contact. Energies count from the surface before the step, with any arriving gas far away. An imaginary wavenumber is from DFT's curvature along a direction that the optimiser's model gave, so its size is a lower limit. Stiff vibrations are the harmonic ones above 1300 cm⁻¹, of the atoms around the reacting bonds alone. Bader's charges are left out where their basins were doubtful, and on a slab with covalent bonds between like atoms, where their signs can mislead. Löwdin's are on another scale, and are too positive by the electrons that their orbitals miss, as their mean shows. Atoms' moments are Hirshfeld's. A slab's gap and edges are those of the whole thin slab at its k-points, surface states and underside included, so they aren't the material's own. Those points omit Γ, so they can overstate even the slab's gap, and serve only to compare states. Where a molecule has no bound empty level, its LUMO is a state of its box. The dipole is the whole cell's, and is positive where its positive end is on top.", "in_order": [{"state": "the surface before the step", "is": "a minimum", "energy_eV": 0.0, "lengths_Å": {"Cl160–H159": 3.82, "Si15–H159": 1.49, "Si11–Cl160": 2.08}, "stiff_vibrations_per_cm": [2060, 2064, 2167], "bonded_neighbours_Å": {"Si11": "Cl160 2.08, Si27 2.36, Ge23 2.40, Ge12 2.45", "Si15": "H159 1.49, Si31 2.36, Si27 2.36, Ge16 2.44", "H159": "Si15 1.49", "Cl160": "Si11 2.08"}, "loewdin_charges_e": {"Si11": 0.41, "Si15": 0.17, "H159": -0.04, "Cl160": -0.24, "mean of all atoms": 0.03}, "gap_eV": {"r²SCAN+rVV10": 1.9, "HSE06-D3(BJ)": 2.31}, "band_edges_from_the_vacuum_eV": {"r²SCAN+rVV10": {"highest_filled": -5.29, "lowest_empty": -3.39}, "HSE06-D3(BJ)": {"highest_filled": -5.5, "lowest_empty": -3.19}}, "dipole_e_Å": 0.08}, {"state": "the path's start", "is": "a minimum", "energy_eV": 0.0, "lengths_Å": {"Cl160–H159": 3.82, "Si15–H159": 1.49, "Si11–Cl160": 2.08}}, {"state": "the saddle", "is": "a saddle", "energy_eV": 3.02, "lengths_Å": {"Cl160–H159": 1.35, "Si15–H159": 2.2, "Si11–Cl160": 3.77}, "angles_deg": {"Si15–H159–Cl160": 163, "Si11–Cl160–H159": 73}, "imaginary_wavenumber_per_cm": 144, "stiff_vibrations_per_cm": [1837, 2052, 2064], "bonded_neighbours_Å": {"Si11": "Si27 2.31, Ge23 2.37, Ge12 2.43", "Si15": "Si31 2.36, Si27 2.37, Ge16 2.46", "H159": "Cl160 1.35", "Cl160": "H159 1.35"}, "loewdin_charges_e": {"Si11": 0.19, "Si15": -0.08, "H159": 0.2, "Cl160": -0.25, "mean of all atoms": 0.03}, "moments_muB": {"cell": 0.0, "Si11": 0.31, "Si15": -0.22}, "gap_eV": {"r²SCAN+rVV10": 0.45, "HSE06-D3(BJ)": 0.66}, "dipole_e_Å": -0.03}, {"state": "the path's end", "is": "a minimum", "energy_eV": 2.94, "lengths_Å": {"Cl160–H159": 1.32, "Si15–H159": 2.38, "Si11–Cl160": 3.91}, "stiff_vibrations_per_cm": [2058, 2063, 2383], "bonded_neighbours_Å": {"Si11": "Si27 2.35, Ge23 2.39, Ge12 2.44", "Si15": "Si31 2.34, Si27 2.35, Ge16 2.44", "H159": "Cl160 1.32", "Cl160": "H159 1.32"}, "loewdin_charges_e": {"Si11": 0.08, "Si15": 0.02, "H159": 0.21, "Cl160": -0.21, "mean of all atoms": 0.03}, "moments_muB": {"cell": 0.0, "Si11": 0.57, "Si15": -0.49}, "gap_eV": {"r²SCAN+rVV10": 0.95, "HSE06-D3(BJ)": 1.25}, "dipole_e_Å": 0.04}, {"state": "the surface after the step", "is": "a minimum", "stiff_vibrations_per_cm": [2055, 2060], "bonded_neighbours_Å": {"Si11": "Si27 2.35, Ge23 2.39, Ge12 2.44", "Si15": "Si31 2.35, Si27 2.35, Ge16 2.44"}, "loewdin_charges_e": {"Si11": 0.07, "Si15": 0.04, "mean of all atoms": 0.03}, "moments_muB": {"cell": 0.0, "Si15": -0.59, "Si11": 0.59}, "gap_eV": {"r²SCAN+rVV10": 1.22, "HSE06-D3(BJ)": 1.52}, "band_edges_from_the_vacuum_eV": {"r²SCAN+rVV10": {"highest_filled": -5.07, "lowest_empty": -3.86}, "HSE06-D3(BJ)": {"highest_filled": -5.24, "lowest_empty": -3.72}}, "dipole_e_Å": 0.18}, {"state": "the leaving gas", "is": "a molecule of HCl", "lengths_Å": {"Cl160–H159": 1.28}, "stiff_vibrations_per_cm": [2971], "bonded_neighbours_Å": {"H159": "Cl160 1.28", "Cl160": "H159 1.28"}, "loewdin_charges_e": {"H159": 0.28, "Cl160": -0.19, "mean of all atoms": 0.05}, "homo_lumo_gap_eV": {"r²SCAN+rVV10": 7.77, "HSE06-D3(BJ)": 8.29}}]}, "structures": {"about": "Positions in Å of the reacting groups and the atoms that hold them, with the vacuum along +z. The slab is periodic in its plane, so two bonded atoms may be printed a cell apart. The minima and saddles are r²SCAN+rVV10's.", "the path's start": "Si11 8.60 7.92 15.15; Ge12 11.05 7.87 15.21; Si15 8.60 11.77 15.13; Ge16 11.05 11.78 15.15; Ge23 7.97 5.90 14.01; Si27 8.01 9.84 13.91; Si31 8.01 13.70 13.91; H159 8.06 11.77 16.52; Cl160 7.82 8.00 17.08", "the saddle": "Si11 8.67 7.93 14.90; Ge12 11.08 7.88 15.18; Si15 8.54 11.78 15.25; Ge16 11.00 11.80 15.17; Ge23 7.94 5.87 13.99; Si27 7.99 9.90 13.91; Si31 8.02 13.66 13.92; H159 7.20 10.73 16.63; Cl160 6.34 9.83 17.18", "the path's end": "Si11 8.61 7.90 15.15; Ge12 11.05 7.87 15.21; Si15 8.63 11.77 15.05; Ge16 11.07 11.79 15.14; Ge23 7.96 5.90 14.01; Si27 8.00 9.81 13.92; Si31 8.00 13.71 13.90; H159 7.13 10.85 16.64; Cl160 6.21 10.14 17.27"}, "run_times": ["relaxations with the learned potential PET-MAD and D3(BJ) (160 atoms): 30 s on 8 vCPUs (AMD EPYC).", "search for the step's paths with the learned potential PET-MAD and D3(BJ) (160 atoms): 1,815 s on 16 vCPUs (Intel Xeon).", "r²SCAN+rVV10 relaxation in our DFT code, with the learned potential PET-MAD choosing the steps, 4 runs (158 to 160 atoms): 99 to 401 s each on 16 vCPUs (AMD EPYC, Intel Xeon).", "r²SCAN+rVV10 single point in our DFT code, with a search for lower electronic states, 8 runs (158 to 160 atoms): 224 to 1,207 s each on 16 vCPUs (AMD EPYC, Intel Xeon).", "r²SCAN+rVV10 search for saddles and their ends in our DFT code, with the learned potential PET-MAD choosing the steps (160 atoms): 8,264 s on 16 vCPUs (Intel Xeon).", "r²SCAN+rVV10 relaxation of a molecule in our DFT code, with the learned potential PET-MAD choosing the steps (2 atoms): 20 s on 8 vCPUs (Intel Xeon).", "r²SCAN+rVV10 single point of a molecule in our DFT code, with a search for lower electronic states (2 atoms): 34 s on 8 vCPUs (Intel Xeon).", "rev-vdW-DF2 single point of a molecule in our DFT code, with a search for lower electronic states (2 atoms): 19 s on 8 vCPUs (AMD EPYC).", "RPBE single point of a molecule in our DFT code, with a search for lower electronic states (2 atoms): 12 s on 8 vCPUs (AMD EPYC).", "HSE06-D3(BJ) single point of a molecule in our DFT code, with a search for lower electronic states (2 atoms): 20 s on 8 vCPUs (AMD EPYC).", "rev-vdW-DF2 single point in our DFT code, with a search for lower electronic states (160 atoms): 139 s on 16 vCPUs (AMD EPYC).", "RPBE single point in our DFT code, with a search for lower electronic states (160 atoms): 161 s on 16 vCPUs (AMD EPYC).", "HSE06-D3(BJ) single point in our DFT code, with a search for lower electronic states (160 atoms): 39 s on one H200.", "rev-vdW-DF2 single points on 3 structures in our DFT code, with a search for lower electronic states (160 atoms): 1,131 s on 16 vCPUs (AMD EPYC).", "RPBE single points on 3 structures in our DFT code, with a search for lower electronic states (160 atoms): 1,094 s on 16 vCPUs (AMD EPYC).", "HSE06-D3(BJ) single points on 3 structures in our DFT code, with a search for lower electronic states (160 atoms): 98 s on one H200.", "r²SCAN+rVV10 force constants by finite differences in our DFT code, 4 runs (158 to 160 atoms): 1,631 to 9,898 s each on 16 vCPUs (AMD EPYC).", "r²SCAN+rVV10 force constants by finite differences in our DFT code (2 atoms): 40 s on 8 vCPUs (AMD EPYC)."]}